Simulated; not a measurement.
{"material": "amorphous Al₃₇Si₃₄La₂₉ oxide", "family": "silicate glasses and oxynitrides", "design": {"base": "Si", "second": "La", "second_percent": 29, "third": "Al", "third_percent": 37, "fourth": null, "fourth_percent": 0, "nitrogen": 0}, "nominal_atomic_percent": {"Al": 13.86, "La": 10.86, "O": 62.55, "Si": 12.73}, "method": "One cell of this glass, which learned potentials quenched from the melt and DFT then relaxed. One cell's values scatter about the glass's. Springs kept the hot anions from pairing. So fast a quench leaves more disorder than a real glass has, and the composition may really crystallise or unmix. VASP then calculated the cells in r²SCAN+rVV10 at one k-point, without spin. A learned potential proposes how the ions follow a strain or a field, and directions in which it slides are pinned. That can leave one cell's modulus a fifth too high. The moduli are Voigt's averages, an upper bound. Neighbours are counted within 1.32 times the cation's usual distance to its three nearest anions, and their means are over the cations. The mean bond length averages each kind of bond's median. The formation energy is from the elements' crystals and molecules, with no correction. The electrons' responses are plain r²SCAN's. The spectrum is of independent electrons on a finer mesh, with the empty bands raised by HSE06's shift. Tauc's line is fitted where α is 30,000 to 200,000 per cm, and no gap is given where it ends well below the cells' lowest transitions. The index is at 633 nm, from ε∞ in a finite field, with that spectrum's dispersion.", "check_against_measurements": {"summary": "Against measurements on dense films and bulk glasses of oxides and oxynitrides, this method's mean error, and its root-mean-square error in a change, were: density 1% low and 5% (45 cases); Young's modulus 18% low and 21% (29 cases); index 1% high and 3% (34 cases); dielectric constant κ 3% low and 37% (76 cases); Tauc gap 13% low and 23% (31 cases, and 1 with no value). Over amorphous materials of all sorts, they were 1% high and 2% for 50 bond lengths, and 1% high and 13% for 53 coordination numbers. No formation energy or thermal conductivity was compared.", "properties": {"density": {"bar": "met", "least_change_taken_as_resolved": "12%"}, "Young's modulus": {"bar": "missed, with an error in a change of 21% (23% among films), against a bar of 11% and 64% for predicting no change", "least_change_taken_as_resolved": "26%"}, "refractive index": {"bar": "missed, with an error in a change of 4.1% among films, against a bar of 3.5% and 19% for predicting no change", "least_change_taken_as_resolved": "7%"}, "dielectric constant κ": {"bar": "missed, with an error in a change of 37% (45% among films), against a bar of 15% and 90% for predicting no change", "least_change_taken_as_resolved": "57%"}, "Tauc gap": {"bar": "missed, with an error in a change of 23%, against a bar of 9% and 39% for predicting no change", "least_change_taken_as_resolved": "26%"}, "mean bond length": {"bar": "missed, with an error in a change of 2.7% among films, against a bar of 2% and 22% for predicting no change", "least_change_taken_as_resolved": "4%"}, "mean coordination number": {"bar": "missed, with an error in a change of 13% (15% among films), against a bar of 10% and 69% for predicting no change", "least_change_taken_as_resolved": "17%"}}}, "atoms_in_the_cell": {"Al": 15, "La": 11, "O": 65, "Si": 13}, "density_g_per_cm3": 3.89, "youngs_modulus_gpa": 70.038, "mean_coordination": 5.0, "mean_bond_length_angstrom": 2.054, "formation_energy_ev_per_atom": -3.313, "static_dielectric_constant": 10.455, "refractive_index": 1.719, "tauc_gap_ev": 6.183, "bulk_modulus_gpa": 61.262, "shear_modulus_gpa": 26.743, "electronic_dielectric_constant": 2.907, "hse06_gap_between_levels_at_gamma_ev": 5.736, "failures": [], "structure_from_the_learned_potential": {"cubic_cell_side_angstrom": 11.253, "positions_angstrom": {"Al": [[4.402, 1.341, 10.799], [10.709, 3.935, 4.184], [9.188, 10.129, 7.784], [10.398, 2.792, 8.087], [7.855, 6.159, 10.946], [10.685, 9.092, 3.465], [2.126, 5.286, 3.553], [1.323, 2.886, 1.965], [10.11, 1.832, 0.081], [8.131, 8.509, 1.438], [7.588, 7.883, 3.85], [11.084, 5.556, 10.872], [0.784, 0.969, 4.182], [7.661, 7.445, 6.767], [8.552, 5.093, 8.79]], "La": [[4.879, 7.942, 2.319], [8.88, 1.291, 3.072], [1.331, 0.606, 9.143], [4.255, 1.739, 4.27], [2.595, 7.238, 9.729], [6.799, 9.983, 10.253], [1.825, 10.76, 1.453], [5.062, 3.998, 8.894], [7.681, 4.48, 5.693], [6.674, 10.574, 5.503], [4.032, 6.231, 6.171]], "O": [[9.51, 5.833, 10.102], [6.175, 8.881, 4.193], [2.078, 1.563, 3.008], [10.655, 2.043, 9.685], [10.436, 1.513, 6.894], [10.816, 9.937, 7.287], [6.802, 9.811, 1.437], [10.592, 5.25, 5.344], [0.877, 4.147, 3.189], [1.752, 6.138, 5.044], [3.171, 0.007, 7.57], [5.628, 4.684, 6.796], [2.869, 0.55, 10.902], [3.498, 4.229, 3.97], [0.61, 3.643, 7.673], [2.557, 3.794, 1.166], [5.675, 0.495, 0.435], [8.859, 2.736, 0.971], [8.212, 2.243, 5.4], [2.656, 2.824, 9.118], [8.918, 8.881, 3.145], [8.447, 6.129, 7.463], [0.712, 8.638, 2.289], [7.487, 7.862, 11.059], [1.104, 5.08, 9.77], [0.024, 10.811, 3.436], [10.706, 4.515, 0.96], [9.235, 3.994, 3.192], [8.873, 3.6, 8.003], [3.962, 5.394, 10.647], [7.787, 6.808, 5.141], [9.22, 0.303, 0.361], [9.641, 9.012, 0.687], [5.252, 1.339, 6.506], [2.434, 6.557, 2.407], [4.295, 10.411, 2.224], [10.919, 7.84, 4.648], [10.798, 2.179, 4.255], [5.005, 8.6, 9.685], [9.154, 10.003, 9.545], [1.883, 0.796, 5.522], [4.872, 4.942, 1.782], [5.968, 7.62, 7.263], [8.226, 0.35, 7.418], [5.08, 1.154, 9.154], [5.094, 6.221, 4.004], [3.567, 8.04, 7.601], [0.238, 1.78, 1.17], [8.117, 9.075, 6.945], [4.733, 2.998, 11.209], [7.087, 7.327, 2.288], [5.958, 3.566, 3.896], [0.273, 10.593, 10.844], [1.806, 9.44, 6.136], [6.329, 0.632, 3.145], [2.949, 5.145, 7.994], [0.474, 7.3, 7.016], [4.035, 10.67, 5.114], [7.032, 5.169, 9.726], [9.005, 11.206, 5.01], [0.748, 6.913, 0.259], [1.429, 9.062, 8.799], [5.479, 10.196, 7.738], [2.77, 8.441, 0.727], [8.15, 5.314, 1.158]], "Si": [[0.79, 8.897, 7.332], [9.047, 1.099, 6.199], [5.758, 11.004, 1.893], [2.718, 10.751, 6.012], [4.979, 8.603, 8.078], [0.235, 6.627, 5.516], [4.743, 0.464, 7.743], [3.955, 4.296, 0.575], [1.586, 7.579, 1.461], [9.96, 10.231, 10.977], [9.216, 4.222, 1.553], [1.803, 4.123, 8.632], [4.986, 4.73, 3.394]]}}, "structure_relaxed_by_dft": {"cubic_cell_side_angstrom": 11.252, "positions_angstrom": {"Al": [[4.406, 1.352, 10.803], [10.704, 3.924, 4.186], [9.187, 10.135, 7.781], [10.393, 2.79, 8.078], [7.851, 6.17, 10.944], [10.695, 9.09, 3.461], [2.117, 5.282, 3.559], [1.323, 2.892, 1.964], [10.111, 1.828, 0.085], [8.137, 8.518, 1.423], [7.603, 7.874, 3.831], [11.085, 5.552, 10.877], [0.793, 0.965, 4.177], [7.658, 7.443, 6.754], [8.56, 5.096, 8.79]], "La": [[4.884, 7.926, 2.297], [8.881, 1.281, 3.06], [1.339, 0.634, 9.156], [4.257, 1.746, 4.298], [2.566, 7.244, 9.722], [6.806, 10.012, 10.252], [1.837, 10.761, 1.457], [5.074, 4.008, 8.901], [7.669, 4.476, 5.693], [6.659, 10.547, 5.502], [4.019, 6.239, 6.179]], "O": [[9.512, 5.838, 10.103], [6.19, 8.873, 4.175], [2.089, 1.571, 3.007], [10.642, 2.05, 9.684], [10.438, 1.503, 6.894], [10.808, 9.945, 7.267], [6.809, 9.818, 1.435], [10.584, 5.234, 5.352], [0.869, 4.147, 3.188], [1.745, 6.137, 5.052], [3.173, 0.006, 7.575], [5.614, 4.691, 6.802], [2.874, 0.556, 10.908], [3.492, 4.232, 3.977], [0.616, 3.63, 7.669], [2.548, 3.809, 1.165], [5.665, 0.5, 0.446], [8.853, 2.726, 0.972], [8.239, 2.253, 5.38], [2.654, 2.824, 9.127], [8.932, 8.868, 3.125], [8.429, 6.128, 7.464], [0.732, 8.646, 2.294], [7.493, 7.877, 11.046], [1.096, 5.083, 9.766], [0.034, 10.807, 3.439], [10.696, 4.505, 0.957], [9.233, 3.986, 3.191], [8.869, 3.601, 7.995], [3.957, 5.411, 10.648], [7.797, 6.805, 5.129], [9.222, 0.298, 0.372], [9.657, 9.001, 0.679], [5.251, 1.34, 6.504], [2.435, 6.558, 2.422], [4.288, 10.395, 2.228], [10.91, 7.824, 4.635], [10.806, 2.172, 4.253], [5.042, 8.591, 9.694], [9.157, 10.021, 9.542], [1.903, 0.784, 5.508], [4.864, 4.955, 1.788], [5.963, 7.637, 7.231], [8.219, 0.351, 7.405], [5.08, 1.164, 9.161], [5.091, 6.229, 4.015], [3.565, 8.053, 7.618], [0.24, 1.78, 1.173], [8.117, 9.07, 6.958], [4.73, 3.007, 11.22], [7.09, 7.327, 2.268], [5.956, 3.573, 3.905], [0.28, 10.607, 10.844], [1.803, 9.429, 6.135], [6.32, 0.629, 3.157], [2.952, 5.149, 7.999], [0.449, 7.3, 7.02], [4.056, 10.632, 5.138], [7.038, 5.174, 9.724], [8.994, 11.199, 4.999], [0.742, 6.903, 0.276], [1.408, 9.067, 8.801], [5.484, 10.204, 7.76], [2.785, 8.421, 0.714], [8.142, 5.312, 1.153]], "Si": [[0.776, 8.898, 7.331], [9.05, 1.098, 6.187], [5.754, 10.997, 1.9], [2.726, 10.736, 6.017], [4.99, 8.602, 8.087], [0.222, 6.618, 5.519], [4.747, 0.468, 7.75], [3.95, 4.31, 0.575], [1.595, 7.576, 1.464], [9.969, 10.23, 10.976], [9.205, 4.216, 1.554], [1.804, 4.126, 8.633], [4.978, 4.736, 3.4]]}}, "run_times": ["melt and quench on the learned potential PET-MAD-S 1.6, 6 runs (99 to 104 atoms): 3,719 to 8,610 s each on 4 vCPUs (AMD EPYC, Intel Xeon).", "r²SCAN+rVV10 relaxation in VASP, 6 runs (99 to 104 atoms): 288 to 589 s each on 16 vCPUs (AMD EPYC, Intel Xeon).", "r²SCAN response to a field in VASP, 4 runs (99 to 104 atoms): 945 to 2,711 s each on 16 vCPUs (AMD EPYC, Intel Xeon).", "r²SCAN+rVV10 force constants in VASP, 4 runs (99 to 104 atoms): 636 to 949 s each on 16 vCPUs (AMD EPYC).", "r²SCAN+rVV10 elastic constants in VASP, 6 runs (99 to 104 atoms): 687 to 1,370 s each on 16 vCPUs (AMD EPYC, Intel Xeon).", "HSE06 levels in VASP, 4 runs (99 to 104 atoms): 155 to 326 s each on 16 vCPUs (AMD EPYC, Intel Xeon).", "r²SCAN optical spectrum in VASP, 4 runs (99 to 104 atoms): 563 to 1,010 s each on 16 vCPUs (AMD EPYC, Intel Xeon)."]}